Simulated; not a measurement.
{"material": "amorphous Si₀.₈Ti₀.₂O₂ on GaN", "family": "amorphous insulators on GaN and silicon carbide", "design": {"channel": "GaN", "host": "Si", "guest": "Ti", "share": 0.2, "nitrogen": 0}, "what": "one cell of amorphous Si₀.₈Ti₀.₂O₂", "formula": "Ti8O80Si32", "method": "Quenched from the melt with the learned potential PET-MAD, which also gave the vibrations, and relaxed with its cell in r²SCAN (our DFT code). The gap with vibrations is from one snapshot, so its difference from the gap at rest is noisy. A gap is at Γ. It passes over one filled level for every 20 anions, and up to as many empty ones that are spread over fewer than ten atoms. The optical permittivity is from r²SCAN in VASP.", "check_against_measurements": {"summary": "Barriers for holes were compared with 18 photoemission values from three groups, mostly of simple oxides on GaN. A change of insulator within one group's values was 0.63 eV off, against 1.03 eV for predicting no change, but among the metal oxides alone it was hardly better than predicting no change. Barriers for electrons failed the same check (1.6 eV off, no better than no change), and oxynitrides, the interface's own dipole and the other properties are unchecked.", "properties": {"barrier for holes": {"bar": "missed, with an error in a change of 0.63 eV, where 0.5 was allowed and predicting no change gives 1.03", "least_change_taken_as_resolved": "0.65 eV"}}, "failed": {"barrier for electrons": "an error in a change of 1.63 eV, against a bar of 0.50 and 1.60 for predicting no change"}}, "known_limit": "Against 12 measured cases on GaN and SiC, ten of this method's conduction edges were within about 0.8 eV, as often high as low. MgO's was about 3 eV too low, and that of an oxide of Al and Ti 1.5 eV too high. So a change in the barrier for electrons between insulators was no better than predicting none.", "caveats": ["By our own rule, a cell is partly crystallised if its cations' strongest Bragg peak is over half a perfect crystal's. Glassy ones have 0.15 to 0.4 of it, and some lie between.", "The hybrid's gaps of these glasses can miss those of real films by about 2 eV either way. Silica's is 9.9 eV against a measured 8.9 (Afanas'ev and Stesmans, 2000), and MgO's barriers on GaN are 2.3 eV for holes and 0.1 for electrons, against a measured 1.2 and 2.8 (Supardan and colleagues, 2019)."], "quench_ps": 13.8, "partly_crystallised": false, "density_g_cm3": 2.397, "optical_permittivity_zz": 2.529, "gap_ev": {"r2scan": 4.2, "hse06": 5.522, "dielectric_dependent_pbe0": 7.831, "dielectric_dependent_pbe0_with_vibrations": 7.417}, "cations": {"Si": {"anions_around": 4.031, "median_bond_angstrom": 1.622}, "Ti": {"anions_around": 4.125, "median_bond_angstrom": 1.806}}, "largest_force_left_ev_angstrom": 0.015, "structure_from_learned_potential": {"lattice_angstrom": [[12.082, 0.0, 0.0], [0.0, 12.082, 0.0], [0.0, 0.0, 12.082]], "sites_fractional": [["O", 0.0061, 0.7113, 0.6868], ["O", 0.3686, 0.3584, 0.3353], ["O", 0.7326, 0.247, 0.7788], ["O", 0.4651, 0.8669, 0.9485], ["O", 0.8969, 0.7216, 0.0577], ["O", 0.5308, 0.4467, 0.011], ["O", 0.013, 0.1321, 0.425], ["Ti", 0.8591, 0.5929, 0.3228], ["O", 0.8061, 0.5634, 0.1846], ["O", 0.7299, 0.3844, 0.9593], ["O", 0.2213, 0.8635, 0.2058], ["O", 0.7829, 0.123, 0.9443], ["O", 0.7599, 0.5278, 0.4112], ["O", 0.6106, 0.1618, 0.5525], ["Si", 0.3787, 0.7724, 0.6994], ["O", 0.3072, 0.7056, 0.6078], ["Si", 0.3345, 0.229, 0.35], ["Si", 0.4779, 0.1616, 0.5525], ["O", 0.0668, 0.8561, 0.0524], ["O", 0.4366, 0.0497, 0.6127], ["O", 0.3525, 0.3366, 0.8259], ["Ti", 0.1254, 0.8054, 0.306], ["Ti", 0.2567, 0.3447, 0.9408], ["Si", 0.7051, 0.9136, 0.7247], ["Si", 0.6233, 0.354, 0.0342], ["O", 0.998, 0.5426, 0.8218], ["Si", 0.4682, 0.9999, 0.9503], ["O", 0.9899, 0.5071, 0.5977], ["O", 0.7242, 0.2032, 0.3764], ["Si", 0.779, 0.3572, 0.8383], ["Si", 0.2268, 0.4569, 0.6255], ["Si", 0.9534, 0.0076, 0.3991], ["O", 0.4077, 0.057, 0.0559], ["O", 0.2158, 0.2254, 0.4126], ["O", 0.6919, 0.0393, 0.763], ["O", 0.9948, 0.5493, 0.3821], ["Si", 0.3566, 0.0284, 0.7177], ["O", 0.6587, 0.8312, 0.8208], ["O", 0.8364, 0.8803, 0.7117], ["O", 0.427, 0.1708, 0.4284], ["Ti", 0.0194, 0.2677, 0.9375], ["O", 0.0303, 0.344, 0.4419], ["Si", 0.3021, 0.1218, 0.1062], ["O", 0.1805, 0.4837, 0.502], ["O", 0.6929, 0.114, 0.1455], ["Si", 0.6671, 0.121, 0.0148], ["O", 0.626, 0.5358, 0.5861], ["O", 0.0509, 0.1762, 0.6414], ["O", 0.8288, 0.9402, 0.3977], ["Si", 0.7228, 0.2208, 0.5092], ["Si", 0.0274, 0.7311, 0.082], ["O", 0.4164, 0.0507, 0.8368], ["Si", 0.0273, 0.5269, 0.9503], ["Si", 0.0463, 0.4721, 0.4776], ["O", 0.1944, 0.3299, 0.6606], ["O", 0.712, 0.3524, 0.5305], ["O", 0.7222, 0.6322, 0.9837], ["O", 0.5444, 0.3986, 0.7418], ["Si", 0.1904, 0.9016, 0.0812], ["O", 0.4279, 0.2593, 0.629], ["O", 0.4471, 0.5184, 0.2176], ["Si", 0.8806, 0.7604, 0.668], ["Si", 0.4419, 0.471, 0.3436], ["O", 0.5898, 0.6011, 0.791], ["O", 0.0017, 0.1797, 0.0558], ["O", 0.7512, 0.4578, 0.7558], ["O", 0.8696, 0.2597, 0.1981], ["Si", 0.1592, 0.2094, 0.7083], ["Si", 0.9359, 0.1073, 0.6218], ["O", 0.6625, 0.7841, 0.4545], ["O", 0.9507, 0.9981, 0.5485], ["O", 0.394, 0.5721, 0.4172], ["O", 0.0957, 0.4061, 0.9662], ["O", 0.1997, 0.036, 0.084], ["Ti", 0.3484, 0.7077, 0.4641], ["O", 0.0884, 0.6333, 0.0061], ["O", 0.2636, 0.8385, 0.9885], ["Si", 0.0391, 0.5808, 0.7006], ["O", 0.1701, 0.5483, 0.7064], ["Ti", 0.7297, 0.2316, 0.2311], ["O", 0.0471, 0.9104, 0.3727], ["O", 0.3265, 0.1627, 0.2318], ["Ti", 0.6962, 0.6889, 0.8446], ["O", 0.2753, 0.2322, 0.0329], ["O", 0.1345, 0.2315, 0.8434], ["O", 0.9103, 0.5101, 0.0111], ["O", 0.6374, 0.9129, 0.609], ["O", 0.8334, 0.7369, 0.3305], ["Si", 0.3722, 0.7721, 0.9468], ["O", 0.5893, 0.2303, 0.9931], ["O", 0.8595, 0.7601, 0.5373], ["Si", 0.6639, 0.4648, 0.478], ["O", 0.0767, 0.2358, 0.2491], ["Si", 0.8276, 0.6055, 0.0604], ["O", 0.4082, 0.6723, 0.0278], ["O", 0.5614, 0.4387, 0.3957], ["O", 0.9005, 0.0981, 0.7557], ["O", 0.4552, 0.8186, 0.4608], ["O", 0.0501, 0.7096, 0.2126], ["O", 0.3591, 0.4619, 0.6439], ["O", 0.3025, 0.4594, 0.0202], ["Si", 0.6287, 0.4984, 0.7147], ["Si", 0.7938, 0.8156, 0.4326], ["Si", 0.7809, 0.1253, 0.8088], ["Si", 0.9724, 0.1708, 0.1913], ["O", 0.5059, 0.7631, 0.6525], ["Si", 0.5648, 0.8205, 0.5417], ["O", 0.2208, 0.738, 0.3977], ["O", 0.8327, 0.179, 0.5705], ["O", 0.9407, 0.0568, 0.2533], ["O", 0.8049, 0.6761, 0.7435], ["O", 0.5979, 0.0191, 0.9684], ["O", 0.6517, 0.3447, 0.1653], ["Ti", 0.4243, 0.5305, 0.0723], ["Si", 0.4208, 0.3625, 0.7116], ["O", 0.3627, 0.7216, 0.8226], ["O", 0.3287, 0.898, 0.7091], ["Si", 0.0844, 0.2351, 0.3842], ["O", 0.9096, 0.3261, 0.8599], ["O", 0.2501, 0.1109, 0.7072]]}, "structure_after_r2scan": {"lattice_angstrom": [[12.301, 0.37, -0.075], [0.37, 12.114, 0.062], [-0.075, 0.062, 11.923]], "sites_fractional": [["O", 0.9965, 0.7081, 0.6811], ["O", 0.3591, 0.359, 0.3356], ["O", 0.7414, 0.2464, 0.7821], ["O", 0.4732, 0.8662, 0.9675], ["O", 0.9091, 0.7219, 0.0713], ["O", 0.5349, 0.45, 0.0052], ["O", 0.0268, 0.1219, 0.424], ["Ti", 0.8346, 0.5934, 0.3248], ["O", 0.7982, 0.5657, 0.1808], ["O", 0.7364, 0.381, 0.9654], ["O", 0.2325, 0.8579, 0.207], ["O", 0.7837, 0.1095, 0.9451], ["O", 0.729, 0.5378, 0.408], ["O", 0.6138, 0.1692, 0.552], ["Si", 0.3964, 0.7748, 0.7003], ["O", 0.3275, 0.7015, 0.6155], ["Si", 0.3302, 0.2306, 0.3539], ["Si", 0.4838, 0.1652, 0.5574], ["O", 0.0759, 0.8537, 0.0555], ["O", 0.4475, 0.0535, 0.6172], ["O", 0.3462, 0.3418, 0.828], ["Ti", 0.1365, 0.8037, 0.3057], ["Ti", 0.2597, 0.3517, 0.9492], ["Si", 0.7015, 0.9195, 0.7186], ["Si", 0.6277, 0.3534, 0.033], ["O", 0.9896, 0.5463, 0.8234], ["Si", 0.4716, 0.999, 0.9583], ["O", 0.9782, 0.5021, 0.5996], ["O", 0.7299, 0.2012, 0.3779], ["Si", 0.7816, 0.3559, 0.841], ["Si", 0.2132, 0.4487, 0.6204], ["Si", 0.9555, 0.0081, 0.3948], ["O", 0.4086, 0.0594, 0.0617], ["O", 0.2133, 0.2282, 0.4148], ["O", 0.6943, 0.0455, 0.7572], ["O", 0.9689, 0.5401, 0.3807], ["Si", 0.364, 0.029, 0.7168], ["O", 0.6591, 0.839, 0.8168], ["O", 0.8298, 0.8793, 0.7008], ["O", 0.4263, 0.1747, 0.4341], ["Ti", 0.0258, 0.2704, 0.9375], ["O", 0.02, 0.3359, 0.4459], ["Si", 0.2993, 0.12, 0.1107], ["O", 0.1618, 0.4776, 0.4963], ["O", 0.6977, 0.1115, 0.1463], ["Si", 0.6694, 0.1175, 0.014], ["O", 0.609, 0.5336, 0.5892], ["O", 0.0493, 0.1662, 0.6426], ["O", 0.8322, 0.9453, 0.3887], ["Si", 0.7242, 0.2229, 0.5108], ["Si", 0.0392, 0.7293, 0.0852], ["O", 0.4173, 0.0453, 0.8407], ["Si", 0.0314, 0.5293, 0.9506], ["Si", 0.0299, 0.4645, 0.4771], ["O", 0.1835, 0.3239, 0.6578], ["O", 0.7166, 0.3549, 0.5307], ["O", 0.7437, 0.6435, 0.9728], ["O", 0.5306, 0.4109, 0.7507], ["Si", 0.1958, 0.9008, 0.0824], ["O", 0.4354, 0.2601, 0.6394], ["O", 0.4518, 0.5092, 0.22], ["Si", 0.8728, 0.7589, 0.6554], ["Si", 0.4354, 0.4634, 0.3469], ["O", 0.5887, 0.6078, 0.7976], ["O", 0.0035, 0.1802, 0.0539], ["O", 0.7404, 0.456, 0.7584], ["O", 0.8655, 0.267, 0.1904], ["Si", 0.1554, 0.2034, 0.7062], ["Si", 0.9379, 0.1011, 0.623], ["O", 0.6632, 0.8024, 0.4436], ["O", 0.9512, 0.9952, 0.5439], ["O", 0.3882, 0.5687, 0.4168], ["O", 0.1036, 0.4075, 0.9595], ["O", 0.2027, 0.035, 0.089], ["Ti", 0.356, 0.7078, 0.468], ["O", 0.0937, 0.6328, 0.0008], ["O", 0.2695, 0.8457, 0.9837], ["Si", 0.0289, 0.5769, 0.6989], ["O", 0.1586, 0.5419, 0.7035], ["Ti", 0.7337, 0.2277, 0.2303], ["O", 0.0457, 0.9067, 0.3626], ["O", 0.323, 0.1611, 0.2373], ["Ti", 0.6976, 0.6934, 0.8343], ["O", 0.2662, 0.2315, 0.0362], ["O", 0.1302, 0.2211, 0.8417], ["O", 0.9243, 0.5116, 0.0223], ["O", 0.6302, 0.9216, 0.6038], ["O", 0.823, 0.7406, 0.3158], ["Si", 0.3823, 0.7773, 0.9535], ["O", 0.5964, 0.2329, 0.9874], ["O", 0.8586, 0.7601, 0.5221], ["Si", 0.6511, 0.4636, 0.4808], ["O", 0.0709, 0.2371, 0.2495], ["Si", 0.8389, 0.6119, 0.0627], ["O", 0.4082, 0.674, 0.0379], ["O", 0.5507, 0.4228, 0.4056], ["O", 0.9029, 0.0862, 0.7566], ["O", 0.4558, 0.8182, 0.4578], ["O", 0.0749, 0.7024, 0.2141], ["O", 0.3431, 0.4543, 0.6359], ["O", 0.3069, 0.4593, 0.0309], ["Si", 0.6171, 0.5012, 0.7213], ["Si", 0.7924, 0.8242, 0.4185], ["Si", 0.7852, 0.1199, 0.8089], ["Si", 0.9701, 0.1772, 0.1893], ["O", 0.5204, 0.7655, 0.6493], ["Si", 0.5667, 0.8275, 0.5351], ["O", 0.2238, 0.7438, 0.4136], ["O", 0.8343, 0.1778, 0.573], ["O", 0.9363, 0.0666, 0.2537], ["O", 0.7941, 0.6756, 0.7215], ["O", 0.5978, 0.0206, 0.9718], ["O", 0.6484, 0.3412, 0.1673], ["Ti", 0.4277, 0.5293, 0.0741], ["Si", 0.4152, 0.3667, 0.7149], ["O", 0.385, 0.7295, 0.8274], ["O", 0.3413, 0.9004, 0.7015], ["Si", 0.0833, 0.2304, 0.3861], ["O", 0.9134, 0.3302, 0.8588], ["O", 0.2548, 0.1102, 0.7018]]}, "run_times": ["r²SCAN and HSE06 on the channel's crystal in our DFT code (4 atoms): 11 s on 16 vCPUs (Intel Xeon).", "melt, quench and vibrations of the glass with PET-MAD, 6 runs (120 atoms): 1,881 to 2,859 s each on 4 vCPUs (AMD EPYC).", "r²SCAN relaxation of the glass in our DFT code, 6 runs (120 atoms): 203 to 392 s each on 16 vCPUs (AMD EPYC).", "levels of the glass in our DFT code, once with HSE06 and twice with dielectric-dependent PBE0, 6 runs (120 atoms): 291 to 526 s each on 16 vCPUs (AMD EPYC, Intel Xeon).", "melt and quench of the insulator on the channel with PET-MAD, 10 runs (297 atoms): 1,023 to 2,937 s each on 16 vCPUs (AMD EPYC, Intel Xeon).", "r²SCAN relaxation of the stack in our DFT code, 10 runs (387 atoms): 346 to 816 s each on 16 vCPUs (AMD EPYC, Intel Xeon)."]}